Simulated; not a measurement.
{"formula": "Sr2AcTaO6", "space_group": "P2_1/c", "property": "Bader charges", "method": {"name": "r²SCAN, with Bader's analysis of the density", "program": "our DFT code", "known_error": "In our tests on over 100 crystals, our DFT code's and VASP's mean charges of an element differed by 0.01 e in the median, and by about 0.3 e at most, in perchlorates, where our DFT code's match a calculation with all the electrons."}, "notes": ["A Bader charge is not an oxidation state: in a salt it's usually smaller, and in an alloy it also counts how the atoms share the space.", "Our own script averages the atoms' charges, and gives any maximum of the density on a bond between two like atoms of a non-metal or metalloid to those atoms.", "The values leave out spin–orbit coupling.", "The remaining notes are on the crystal's structure and ground state.", "In a wide-gap oxide of Ti, V, Nb, Ta, Mo or W, the gap in r²SCAN is typically 0 to 15% below the measured edge of absorption, by our tests."], "structure": {"cell": {"a": 5.92, "b": 6.17, "c": 10.355, "beta": 124.62}, "sites": [["Sr", "4e", 0.2586, 0.0483, 0.7445], ["Ac", "2a", 0, 0, 0], ["Ta", "2d", 0.5, 0, 0.5], ["O", "4e", 0.1714, 0.0534, 0.2803], ["O", "4e", 0.2733, 0.6748, 0.0484], ["O", "4e", 0.4008, 0.2316, 0.0692]], "relaxed_in": "r²SCAN", "starting_structure": "a calculated one from the Alexandria database"}, "values": {"mean_charges_e": {"Sr": 1.61, "Ac": 2.24, "Ta": 3.01, "O": -1.41}, "mean_basin_volumes_Å3": {"Sr": 17.0, "Ac": 21.3, "Ta": 9.1, "O": 15.2}}, "ground_state": {"method": "r²SCAN", "program": "our DFT code", "energy_above_hull_meV_per_atom": 31, "magnetic_order": "none"}, "run_times": {"this_property": ["Our DFT code, r²SCAN single point with Bader charges (20 atoms, 126 k-points): 17 s on 16 vCPUs (Intel Xeon)."]}}